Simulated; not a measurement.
{"formula": "RuIrZnSn", "space_group": "F-43m", "property": "optical response and colour of a metal", "method": {"name": "r²SCAN", "program": "dft", "known_error": "In our tests on 21 metals, its reflectance near 633 nm missed the measured one by 4 percentage points in the median, but by 19 to 28 in copper, TiN and AuAl₂, and in an earlier test by 38 in VN."}, "notes": ["The spectrum is that of independent particles, without local fields or spin–orbit coupling. The free electrons' damping isn't calculated, but taken as 0.1 eV. The transitions between bands are smeared by 0.1 eV, and their lifetimes, which would smooth peaks and dips, are left out.", "A reflectance is a flat surface's at normal incidence, and the colour is that of its mirror reflection in daylight. They and ε are means over polarisations. The film is free-standing and has that mean ε, and the sunlight is AM1.5G. The sphere is far smaller than the wavelength, and a value for a range is a mean over photon energy. The dip is the lowest clear local minimum from 390 to 750 nm, and its place is only rough.", "The lowest plasmon is taken as the first energy at which ε₁ rises through zero with an ε₂ under 2, or under 5 if that zero is sharp. The strongest peak of energy loss can lie far higher. Over 8 eV ε₁ often grazes zero, so the plasmon can be many eV wide, and another zero could have counted. Its energy hasn't been tested against measurement."], "values": {"unscreened_plasma_energy_of_free_electrons_eV": 6.07, "lowest_plasmon_eV": 18.02, "interband_onset_eV": null, "reflectance_percent": {"450 nm": 42, "550 nm": 48, "633 nm": 44, "650 nm": 43}, "permittivity_at_633_nm": {"ε1": 6.2, "ε2": 15}, "dip_in_reflectance": {"wavelength_nm": 420, "reflectance_percent": 34}, "interband_ε2": {"0.5 eV": 21, "0.75 eV": 10, "1 eV": 6.7, "1.25 eV": 6.2, "1.5 eV": 8.8, "2 eV": 15, "3 eV": 9.0, "5 eV": 5.7}, "colour_CIELAB": {"L*": 74, "a*": -5, "b*": 6, "C*": 8}, "sunlight_absorbed_by_an_opaque_piece_percent": 46, "daylight_through_a_10_nm_film_percent": 28, "absorption_of_a_small_sphere_in_water_um2_per_um3": {"400 to 700 nm": 16, "700 to 1350 nm": 10}, "mean_interband_ε2_from_800_to_2500_nm": 9.1}, "structure": {"cell": {"a": 6.215}, "sites": [["Ru", "4a", 0, 0, 0], ["Ir", "4b", 0.5, 0.5, 0.5], ["Zn", "4c", 0.25, 0.25, 0.25], ["Sn", "4d", 0.75, 0.75, 0.75]], "relaxed_in": "r²SCAN", "starting_structure": "a calculated one from the Alexandria database"}, "ground_state": {"method": "r²SCAN", "program": "dft", "energy_above_hull_meV_per_atom": 38, "magnetic_order": "none"}, "notes_on_the_results": {"notes": ["The mean ε₁ first rises through zero at 1.42 eV, but with an ε₂ of 8.9 that is too damped to count as a plasmon. The lowest zero that is sharp, or has little loss, is the plasmon at 18.02 eV.", "Up to 8 eV, the mean ε₂ of the transitions between bands has local peaks of 17 at 2.2 eV, 17 at 3.3 eV and 12 at 6.7 eV. It is already over 1 at 0.3 eV, the lowest energy that is looked at, so no onset is given. A clear window, in which it stays under 1 just above the plasmon, is looked for only where the plasmon lies under 5 eV.", "Between 0.5 and 5 eV, a small sphere of it in water absorbs with its most prominent peak at 4.57 eV, where its cross-section for each volume is 50 μm² per μm³ and ε is 0.92 + 6.9i. The sphere's plasmon needs ε₁ near −3.5 and a small ε₂."]}, "run_times": {"this_property": ["r²SCAN single point with independent-particle optics (4 atoms, 1,024 k-points, 59 bands, k·p interpolation between the k-points): 16 s on 4 vCPUs (AMD EPYC)."]}}